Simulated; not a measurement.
{"formula": "Mg2Zr2Pd3", "space_group": "R3m", "property": "orbital make-up of the electronic states", "method": {"name": "r²SCAN, with Löwdin's projections of the states", "program": "our DFT code", "known_error": "In our tests on 61 crystals, our DFT code and VASP agreed within 0.05 eV on a centre and 1 point on a share nine times in ten, but another choice of orbitals often changes a share by 10 to 60% of itself, and typically moves a centre by 0.1 eV, or by 0.3 for an early metal's d and 0.7 for a metal's p."}, "notes": ["Our DFT code projects the states on free atoms' orbitals, made orthogonal by Löwdin's method, and our own script averages over energy, so counts and shares are approximate.", "A shell's centre is the mean energy of the middle 80% of its filled states, over all its element's atoms, and its marks are the means around their 10% and 90% points. Its count includes its share of the bonds, so a formally empty shell has one too.", "Energies are from the Fermi level, and states are counted down to −12 eV, or −17 for Zr 4d. A shell may have gaps between its marks, so its centre is a mean and needn't be a level. Weight in a distant band can pull a mark far out, and the centre too.", "Densities of states are of both spins, and are converged to about 5%, except beside narrow peaks and in dips. Those at the Fermi level are averaged over about 0.1 eV, so beside a steep edge they take in its tail.", "The rest of the states lies in shells that aren't named, such as most elements' outer s, or in no orbital, as between the atoms. Most metals' empty p shells aren't projected on, so their neighbours' counts and shares take in part of that weight."], "structure": {"cell": {"a": 4.556, "c": 22.16}, "sites": [["Mg", "3a", 0, 0, 0], ["Mg", "3a", 0, 0, 0.4959], ["Zr", "3a", 0, 0, 0.2445], ["Zr", "3a", 0, 0, 0.75], ["Pd", "3a", 0, 0, 0.3706], ["Pd", "3a", 0, 0, 0.6237], ["Pd", "3a", 0, 0, 0.874]], "relaxed_in": "r²SCAN", "starting_structure": "a calculated one from the Open Quantum Materials Database"}, "values": {"filled_shells": {"Zr 4d": {"electrons_per_atom": 3.1, "centre_eV": -2.29, "lower_mark_eV": -4.8, "upper_mark_eV": -0.4}, "Pd 4d": {"electrons_per_atom": 9.3, "centre_eV": -3.92, "lower_mark_eV": -4.9, "upper_mark_eV": -2.8}}, "states_at_the_fermi_level_per_eV_per_atom": 0.4, "mean_states_per_eV_per_atom_in_ranges_from_the_fermi_level": {"−1.5 to 0 eV": 0.47, "−0.3 to 0 eV": 0.34, "0 to 0.3 eV": 0.89, "0 to 1.5 eV": 0.62}, "shares_at_the_fermi_level_percent": {"Zr 4d": 50, "Pd 4d": 15, "the rest": 35}, "states_at_the_fermi_level_per_eV_per_atom_of_its_element": {"Zr 4d": 0.71, "Pd 4d": 0.15}}, "ground_state": {"method": "r²SCAN", "program": "our DFT code", "energy_above_hull_meV_per_atom": 78, "magnetic_order": "none"}, "notes_on_the_results": {"notes": ["Within 1.5 eV of the Fermi level the density of states, per eV and atom and averaged over about 0.1 eV, is highest (1.10) at +0.40 eV. It stays above half of that from +0.03 to +0.58 eV. Within 1.5 eV of the Fermi level it is lowest (0.17) at +0.80 eV."]}, "run_times": {"this_property": ["Our DFT code, r²SCAN single point with density of states (7 atoms, 9×9×9 k-mesh, 17×17×17 k-mesh for the density of states): 38 s on 16 vCPUs (AMD EPYC)."]}}